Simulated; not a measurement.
{"formula": "RuRh2Pt", "space_group": "C2/m", "property": "relaxed structure and formation energy", "method": {"name": "r²SCAN", "program": "dft", "known_error": "On alloys and other crystals with few anions or none in our tests, it missed measured formation enthalpies by 0.05 eV per atom and volumes by 1.5% on average. Its competing phases and elements may have used any of our builds. Put on one zero, their energies agreed within 0.13 meV per atom in nine of ten, but about one magnetic run in fifty ended in another state."}, "notes": ["A learned potential took the relaxation's first steps, and DFT finished it. No distortion of lower symmetry was looked for, except any that an order of spins or orbitals brings, so the crystal may be unstable against one.", "The values with spin–orbit coupling rest on a further run, with no atom moved. All the others leave it out.", "The hull is built from a list of measured and predicted phases of these elements, in the same method. Most of those were relaxed by a learned potential and then loosely by DFT, which in a few left the potential's cell as it was.", "In our tests the cohesive energies of 22 transition metals missed by 0.4 eV per atom on average, and a compound carries its elements' errors in proportion.", "The states at the Fermi level are averaged over about 0.1 eV.", "The formation energy is relative to hcp Ru, fcc Rh and fcc Pt."], "structure": {"cell": {"a": 8.994, "b": 2.697, "c": 4.698, "beta": 99.85}, "sites": [["Ru", "2a", 0, 0, 0], ["Rh", "4i", 0.2537, 0, 0.7582], ["Pt", "2d", 0, 0.5, 0.5]], "relaxed_in": "r²SCAN", "before_relaxation": {"source": "a calculated one from the Alexandria database", "space_group": "C2/m", "cell": {"a": 9.088, "b": 2.726, "c": 4.737, "beta": 99.88}, "sites": [["Ru", "2a", 0, 0, 0], ["Rh", "4i", 0.2533, 0, 0.7575], ["Pt", "2d", 0, 0.5, 0.5]]}}, "values": {"formation_energy_eV_per_atom": -0.008, "energy_above_hull_meV_per_atom": 32, "cohesive_energy_eV_per_atom": 5.72, "band_gap_eV": 0.0, "states_at_fermi_level_per_eV_per_atom": 1.04, "unenhanced_sommerfeld_coefficient_mJ_per_K2_per_mol_of_atoms": 2.45, "density_g_per_cm3": 14.85, "volume_Å3_per_atom": 14.03, "magnetic_order": "none", "formation_energy_with_spin_orbit_eV_per_atom": -0.011, "band_gap_with_spin_orbit_eV": 0.0, "states_at_fermi_level_with_spin_orbit_per_eV_per_atom": 1.03, "dimensions_of_bonding": 3, "is_polar": false, "nearest_neighbours_Å": {"Rh–Rh": 2.65, "Ru–Rh": 2.68, "Pt–Pt": 2.7}, "neighbours": {"Ru": "6 Rh (4 at 2.68 and 2 at 2.72 Å), 2 Ru at 2.70 Å and 4 Pt at 2.71 Å [cuboctahedron]", "Rh": "6 Rh (2 at 2.65, 2 at 2.70 and 2 at 2.77 Å), 3 Ru (2 at 2.68 and 1 at 2.72 Å) and 3 Pt (1 at 2.70 and 2 at 2.75 Å) [cuboctahedron]", "Pt": "2 Pt at 2.70 Å, 6 Rh (2 at 2.70 and 4 at 2.75 Å) and 4 Ru at 2.71 Å [cuboctahedron]"}, "lowest_mixture_of_other_formulas": [{"formula": "Ru3Rh5Pt4", "space_group": "Pmm2", "share_of_atoms": 0.75, "formation_energy_eV_per_atom": -0.043, "structure_is_from": "our own calculations"}, {"formula": "RuRh8", "space_group": "I4/mmm", "share_of_atoms": 0.161, "formation_energy_eV_per_atom": -0.002, "structure_is_from": "Alexandria"}, {"formula": "RuRh", "space_group": "P-3m1", "share_of_atoms": 0.089, "formation_energy_eV_per_atom": -0.008, "structure_is_from": "Alexandria"}], "energy_above_that_mixture_meV_per_atom": 26}, "notes_on_the_results": {"notes": ["The crystal lies 32 meV per atom above another structure of this formula, one from our own calculations in space group P4/mmm. That structure has a formation energy of −0.040 eV per atom and 14.0 Å³ per atom, and is listed with 4 atoms in its primitive cell. On its own mesh of k-points, that structure's gap is zero in r²SCAN.", "No lower state came from starting with parallel or opposed spins."]}, "run_times": {"relaxation_and_ground_state": ["The learned potential PET-MAD, first guess at the structure, which DFT may not use (4 atoms): 10 s on 4 vCPUs (AMD EPYC).", "r²SCAN single point, 14 runs: from 9 s (4 atoms, 648 k-points, light settings) to 45 s (8 atoms, 324 k-points, spin-polarised, light settings) on 4 vCPUs (Intel Xeon), summing to 5.5 min.", "r²SCAN single point, 2 runs (8 atoms, 320 k-points, spin-polarised, light settings): 16 to 19 s each on 16 vCPUs (Intel Xeon).", "r²SCAN relaxation, 2 runs (4 atoms): 7 s (756 k-points, 4 steps) and 21 s (3,960 k-points, 5 steps) on 16 vCPUs (Intel Xeon).", "r²SCAN single point with band energies (4 atoms, 900 k-points, bands at 914 k-points): 14 s on 16 vCPUs (Intel Xeon).", "r²SCAN single point with density of states (4 atoms, 2,592 k-points): 17 s on 16 vCPUs (Intel Xeon).", "r²SCAN+SOC single point with density of states (4 atoms, 2,592 k-points): 31 s on 16 vCPUs (Intel Xeon).", "Together these used 56 vCPU-minutes."]}}